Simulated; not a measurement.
{"formula": "MgV2O4", "space_group": "I4_1/a", "property": "electric field gradients and quadrupole couplings", "method": {"name": "r²SCAN+U (U = 1 eV on V)", "program": "dft", "known_error": "In our tests on 74 crystals, none a known magnet or with a U, 83 quadrupole couplings lay typically 10% from the measured ones, but small ones can be far off, and in four salts with nearly degenerate d orbitals Fe's Mössbauer splittings were mostly 1.6 to 3 times too large."}, "notes": ["The gradients are for atoms at rest. Vzz is the tensor's principal value of largest size. A coupling is the size of eQVzz/h, for the isotope's tabulated quadrupole moment Q (Stone, IAEA, INDC(NDS)-0833, 2021).", "The remaining notes are on the crystal's structure and ground state.", "In our tests on oxides, the gap in r²SCAN with a U missed measured ones by 0.5 eV on average, and was about as often too wide as too narrow.", "r²SCAN+U can choose the wrong magnetic order, or give one to a crystal that really has none.", "With a U, an order of the d orbitals can distort a crystal far more than it really does."], "caution": "Some of these results are doubtful; see the notes after them.", "values": {"sites": {"Mg": {"Vzz_1e21_V_per_m2": -0.061, "asymmetry": 0.23, "isotope": "25Mg", "quadrupole_coupling_size_MHz": 0.292, "highest_NQR_line_MHz": 0.087}, "V": {"Vzz_1e21_V_per_m2": -7.28, "asymmetry": 0.1, "Vzz_axis": "at 68° to its shortest bond (to O)", "isotope": "51V", "quadrupole_coupling_size_MHz": 9.16, "highest_NQR_line_MHz": 1.96}, "O": {"Vzz_1e21_V_per_m2": 1.04, "asymmetry": 0.91, "isotope": "17O", "quadrupole_coupling_size_MHz": 0.643, "highest_NQR_line_MHz": 0.173}}}, "structure": {"origin_choice": 2, "cell": {"a": 5.991, "c": 8.342}, "sites": [["Mg", "4a", 0, 0.25, 0.125], ["V", "8d", 0, 0, 0.5], ["O", "16f", 0.0083, 0.0189, 0.7396]], "relaxed_in": "r²SCAN+U (U = 1 eV on V)", "starting_structure": "a measured one from the Crystallography Open Database"}, "ground_state": {"method": "r²SCAN+U", "program": "dft", "energy_above_hull_meV_per_atom": 0, "magnetic_order": "antiferromagnetic"}, "notes_on_the_results": {"notes": ["By Löwdin's projections, V's d orbitals hold 3.30 electrons, and dxy + dx²−y² − (dxz + dyz)/2 − dz² is −0.58, with z along the axis of Vzz. These counts move charge from anions to cations, so they compare only between sites with like neighbours, and to about 0.03 electron. A positive imbalance makes Vzz more positive, but uneven p orbitals, which aren't counted, often outweigh it.", "The gradients are those of the magnetic state, whose order, uneven filling of the orbitals or slight distortion can give a site a gradient or an asymmetry that the structure's symmetry forbids. Where it makes a site's atoms differ, the largest is given. Vzz runs from −1.03 to +1.04 at O. An NQR line leaves out the hyperfine field of that order, which would split it.", "Where the asymmetry is near 1, Vzz's sign and axis say little.", "The remaining notes are on the crystal's structure and ground state.", "The crystal's relaxation began in space group Fd-3m with 14 atoms in the primitive cell, and didn't keep that symmetry.", "The electrons with a U may settle in several states, and this is the lowest that a search found in this cell."]}, "run_times": {"this_property": ["r²SCAN+U single point with electric field gradients (28 atoms, 150 k-points, spin-polarised): 52 s on 16 vCPUs (AMD EPYC).", "r²SCAN+U single point (28 atoms, 150 k-points, spin-polarised): 76 s on 16 vCPUs (AMD EPYC).", "Together these used 34 vCPU-minutes."]}}